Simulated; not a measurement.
{"formula": "Rb3EuV2O8", "space_group": "P-3m1", "property": "Mössbauer parameters", "of": {"nucleus": "151Eu"}, "method": {"name": "r²SCAN", "program": "dft", "known_error": "In our tests its isomer shifts missed 26 measured ones by 1.3 mm/s on average, of a range of 14."}, "notes": ["The parameters are for atoms at rest. Velocities are for the γ ray of 21.54 keV. The coupling is eQVzz, for the ground level's tabulated quadrupole moment Q of +903 mb (Stone, IAEA, INDC(NDS)-0833, 2021).", "The isomer shift is against EuF₃, from the density at the nucleus by a straight line that is fitted to the measured shifts of 26 sites. It spreads the shifts of Eu(II) about half as widely again as they are measured. For Eu(III) it has held only in oxides and a fluoride. Beside Cl and Br, r²SCAN left that ion partly divalent, and its shift 4 mm/s too low. We haven't compared this nucleus's calculated couplings with measured ones.", "Spin–orbit coupling is left out, which can move the gradients at and beside Eu. In our tests it moved some heavy elements' by next to nothing, and Bi's in Bi₂Se₃ by over half.", "The gradients are those of the magnetic state, whose order, uneven filling of the orbitals or slight distortion can give a site a gradient or an asymmetry that the structure's symmetry forbids.", "The line was fitted to shifts from −13.6 to +0.8 mm/s, so one outside that range may be further off.", "The remaining notes are on the crystal's structure and ground state.", "r²SCAN puts Eu's filled 4f levels too high, which narrows the gap of a compound of divalent Eu or closes it, and its volume can be 5% too small. It also binds trivalent Eu too weakly, by about 0.6 eV for each Eu atom beyond its usual error, in our test against measurement.", "Beside the open 4f shell of trivalent Ce, Eu or Yb, the gap in r²SCAN usually opens at the 4f levels, and was 4 to 8 times too narrow in our tests on five oxides.", "r²SCAN can choose the wrong magnetic order, or give one to a crystal that really has none."], "caution": "The crystal's structure or ground state is in some doubt; see the notes after the results.", "values": {"sites": {"Eu": {"isomer_shift_mm_per_s": 2.0, "quadrupole_coupling_mm_per_s": null}}}, "structure": {"cell": {"a": 6.066, "c": 7.85}, "sites": [["Rb", "1a", 0, 0, 0], ["Rb", "2d", "1/3", "2/3", 0.3043], ["Eu", "1b", 0, 0, 0.5], ["V", "2d", "1/3", "2/3", 0.7479], ["O", "2d", "1/3", "2/3", 0.9579], ["O", "6i", 0.1779, 0.8221, 0.6726]], "relaxed_in": "r²SCAN", "starting_structure": "a calculated one, made by putting other elements into a structure from the Materials Project or the Crystallography Open Database and relaxing it with the learned potential PET-OMat"}, "ground_state": {"method": "r²SCAN", "program": "dft", "energy_above_hull_meV_per_atom": 0, "magnetic_order": "ferromagnetic", "kind_of_order_is_decided_in_this_method": false}, "notes_on_the_results": {"notes": ["At Eu the calculation gives a quadrupole coupling eQVzz of −3.81 mm/s, from Vzz = −3.03 along c and η = 0, with Vzz in 10²¹ V/m².", "No quadrupole coupling is given as a value, since the f shell isn't half full, and this calculation can't be relied on for which of its orbitals are filled.", "No hyperfine field is given, since in our tests at Eu and Gd its contact part was 3 to 8 times the whole measured field.", "The remaining notes are on the crystal's structure and ground state.", "Its Eu has a moment of about 6 μB, which marks it as trivalent, or nearly so. The real trivalent ion has no moment in its ground state, since its orbital moment, which is left out here, cancels its spin. r²SCAN also puts its one empty majority-spin 4f level at or just above the Fermi level, which closes any real gap or makes it far too narrow.", "The magnetic order is undecided, since the lowest states are too close to rank with confidence."]}, "run_times": {"this_property": ["r²SCAN single point with electric field gradients, 2 runs (14 atoms, 144 k-points, spin-polarised): 57 to 70 s each on 4 vCPUs (Intel Xeon)."]}}